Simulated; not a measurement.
{"formula": "Pd2HfSb", "space_group": "P4/mmm", "property": "Bader charges", "method": {"name": "r²SCAN, with Bader's analysis of the density", "program": "our DFT code", "known_error": "In our tests on over 100 crystals, our DFT code's and VASP's mean charges of an element differed by 0.01 e in the median, and by about 0.3 e at most, in perchlorates, where our DFT code's match a calculation with all the electrons."}, "notes": ["A Bader charge is not an oxidation state: in a salt it's usually smaller, and in an alloy it also counts how the atoms share the space.", "Our own script averages the atoms' charges, and gives any maximum of the density on a bond between two like atoms of a non-metal or metalloid to those atoms.", "Electrons between the atoms, as in an electride, count as an atom's unless the density has a maximum there.", "The values leave out spin–orbit coupling."], "caution": "The crystal's structure or ground state is in some doubt; see the notes after the results.", "structure": {"cell": {"a": 3.557, "c": 5.894}, "sites": [["Pd", "2g", 0, 0, 0.23], ["Hf", "1c", 0.5, 0.5, 0], ["Sb", "1d", 0.5, 0.5, 0.5]], "relaxed_in": "r²SCAN", "starting_structure": "a calculated one from the Alexandria database"}, "values": {"mean_charges_e": {"Pd": -0.81, "Hf": 1.78, "Sb": -0.16}, "mean_basin_volumes_Å3": {"Pd": 19.4, "Hf": 13.3, "Sb": 22.4}}, "ground_state": {"method": "r²SCAN", "program": "our DFT code", "energy_above_hull_meV_per_atom": 155, "magnetic_order": "none"}, "notes_on_the_results": {"notes": ["The remaining notes are on the crystal's structure and ground state.", "Another structure of this formula, one built by analogy with a form of Ni₂HfSb, in space group P6_3/mmc, lies 25 meV per atom below the crystal."]}, "run_times": {"this_property": ["Our DFT code, r²SCAN single point with Bader charges (4 atoms, 2,704 k-points): 56 s on 4 vCPUs (Intel Xeon)."]}}